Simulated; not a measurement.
{"formula": "MgInSb", "space_group": "Pnma", "property": "dielectric response", "method": {"name": "r²SCAN perturbation theory for the field, and r²SCAN+rVV10 finite displacements for the vibrations, at 0 K", "program": "dft", "known_error": "In our tests against measurements, in r²SCAN, electronic permittivities of main-group and closed-shell compounds were typically 4% too high (65 crystals), and static ones over 40 were from 6 to 130% too high, the largest worst (8, mostly measured at room temperature)."}, "notes": ["The indices and the reflectance, at normal incidence, hold well below the gap and above the vibrations, and the polarisability is by Clausius and Mossotti's relation. A single permittivity is a mean over directions, and the single index and the reflectance follow from the mean electronic permittivity. The principal indices are listed lowest first, and the birefringence is their spread.", "Tensors have x along a and y in the plane of a and b, and a Born tensor is that of the atom at its site's listed position, with a row for each direction of the field.", "The listed frequencies are harmonic, at Γ and transverse, with each degenerate set given once. Stability away from Γ wasn't calculated.", "The values leave out spin–orbit coupling."], "caution": "Some of these results are doubtful; see the notes after them.", "structure": {"cell": {"a": 9.258, "b": 4.748, "c": 7.586}, "sites": [["Mg", "4c", 0.1295, 0.25, 0.0726], ["In", "4c", 0.0554, 0.25, 0.6145], ["Sb", "4c", 0.3204, 0.25, 0.3654]], "relaxed_in": "r²SCAN+rVV10", "starting_structure": "a calculated one from the Alexandria database"}, "values": {"static_permittivity": 56.9, "electronic_permittivity": 27.9, "ionic_permittivity": 29.0, "refractive_index": 5.28, "principal_refractive_indices": [4.81, 4.94, 6.013], "birefringence": 1.203, "reflectance_below_the_gap": 0.465, "electronic_polarisability_Å3_per_formula_unit": 17.9, "static_permittivity_tensor": [[33.8, 0, 0], [0, 91.4, 0], [0, 0, 45.4]], "electronic_permittivity_tensor": [[23.1, 0, 0], [0, 36.2, 0], [0, 0, 24.4]], "born_charges_e": [{"site": "Mg", "mean": 2.41, "tensor": [[2.12, 0, -0.07], [0, 2.56, 0], [-0.89, 0, 2.55]]}, {"site": "In", "mean": 2.46, "tensor": [[1.94, 0, 0.13], [0, 3.32, 0], [-0.53, 0, 2.13]]}, {"site": "Sb", "mean": -4.87, "tensor": [[-4.06, 0, 0.96], [0, -5.88, 0], [0.67, 0, -4.68]]}], "infrared_active_frequencies_cm-1": [51, 51, 55, 65, 77, 100, 104, 195, 201, 203, 221, 225], "permittivity_that_each_adds": [16.1, 0.23, 0.86, 1.63, 0.01, 3.18, 2.33, 2.27, 0.38, 0.55, 0.61, 0.78], "other_optical_frequencies_cm-1": [23, 39, 51, 58, 59, 72, 83, 85, 90, 94, 107, 109, 129, 180, 182, 195, 210, 216, 243, 247], "highest_polar_longitudinal_frequency_cm-1": 240}, "ground_state": {"method": "r²SCAN+rVV10", "program": "dft", "energy_above_hull_meV_per_atom": 65, "magnetic_order": "none"}, "notes_on_the_results": {"notes": ["The least direct gap is only 0.63 eV in r²SCAN+rVV10, whose gaps are usually too narrow, so the electronic permittivity and the figures that grow with it may be too large. In our tests r²SCAN's ε∞ was 7% above measurement in GaAs, but 29% in Cu₂O, whose band edge has d states.", "Of the 29.0 that the ions add to the mean permittivity, 16.1 comes from the vibration at 51 cm⁻¹ (kinetic energy 56% In and 40% Sb), 3.18 from that at 100 cm⁻¹ (50% Sb and 48% In) and 2.33 from that at 104 cm⁻¹ (74% Sb and 25% In). The polar vibrations' mean frequency, weighted by what each adds and taken over inverse squares, is 61 cm⁻¹.", "The lowest optical vibration's kinetic energy is 95% In, and the highest one's 95% Mg.", "With so narrow a gap the electronic permittivity can be far off.", "The structure's symmetry forbids piezoelectricity.", "The remaining notes are on the crystal's structure and ground state.", "In r²SCAN+rVV10, a gap as narrow as this crystal's is often half the real one, or less."]}, "run_times": {"this_property": ["r²SCAN+rVV10 finite-difference Γ-point phonons with their ground state (12 atoms, 120 k-points): 1.9 min on 16 vCPUs (Intel Xeon).", "r²SCAN DFPT permittivity and Born charges with their ground state (12 atoms, 120 k-points, further k-points of its own for the field's response): 2.0 min on 16 vCPUs (AMD EPYC).", "Together these used 63 vCPU-minutes."]}}